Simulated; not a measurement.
{"formula": "Pb3CuO4", "space_group": "Cmcm", "property": "magnetic ground state among collinear orders", "method": {"name": "r²SCAN+rVV10", "program": "dft", "known_error": "On insulators without a U in our tests, it told rightly whether a magnet has a net moment or is an antiferromagnet in 124 of 135, missed measured ordered moments by 0.4 μB on average, and gave an order to 9 of 22 that really have none. Its competing phases and elements may have used any of our builds. Put on one zero, their energies agreed within 0.13 meV per atom in nine of ten, but about one magnetic run in fifty ended in another state."}, "notes": ["The moments are spins alone, and a site's is that within a sphere whose radius is about 0.4 of its atom's shortest bond.", "A label such as O3 counts that element's sites, in the structure's order.", "The values with spin–orbit coupling rest on a further run, with no atom moved and the spins started along c. All the others leave it out.", "r²SCAN binds monovalent Cu in oxides too weakly against divalent Cu and the metal, by about 0.1 eV for each Cu atom in our test against measurement. So it makes Cu₂O unstable against CuO and Cu, though the real one is stable.", "Without a U, the gap in r²SCAN+rVV10 of a compound with moments on an open d shell can be several times too narrow."], "caution": "Some of these results are doubtful; see the notes after them.", "structure": {"cell": {"a": 3.933, "b": 21.225, "c": 7.74}, "sites": [["Pb", "4c", 0, 0.0473, 0.25], ["Pb", "8f", 0, 0.3351, 0.5067], ["Cu", "4c", 0, 0.9032, 0.25], ["O", "4c", 0, 0.3909, 0.25], ["O", "4c", 0, 0.6041, 0.25], ["O", "8f", 0, 0.1079, 0.5059]], "relaxed_in": "r²SCAN+rVV10", "starting_structure": "a calculated one from the Alexandria database"}, "values": {"magnetic_order": "antiferromagnetic", "kind_of_order_is_decided_in_this_method": true, "net_moment_μB_per_formula_unit": 0.0, "site_moments_μB": {"Cu": [0.52, -0.52], "O3": [0.05, -0.05]}, "with_spin_orbit": {"sizes_of_spin_moments_μB": {"Cu": 0.51}}, "without_it_on_the_same_k_points": {"sizes_of_spin_moments_μB": {"Cu": 0.51}}, "list_of_orders": [{"order": "the ground state's order (spins opposed in all of the Cu–Cu pairs at 3.93 Å, half at 5.98 Å and half at 7.69 Å)", "energy_meV_per_magnetic_atom": -114}, {"order": "no moments", "energy_meV_per_magnetic_atom": -20}, {"order": "spins opposed in none of the Cu–Cu pairs at 3.93 Å, all at 5.98 Å and all at 7.69 Å (0.3 μB on Cu)", "energy_meV_per_magnetic_atom": -0.2}, {"order": "parallel spins (0.2 μB on Cu)", "energy_meV_per_magnetic_atom": 0}]}, "ground_state": {"method": "r²SCAN+rVV10", "program": "dft", "energy_above_hull_meV_per_atom": 79}, "notes_on_the_results": {"notes": ["By their coarse meshes of k-points, the list's energies can be several meV off.", "The crystal's relaxation began in space group Pmmn with 16 atoms in the primitive cell, and didn't keep that symmetry.", "Spins are opposed in all of the Cu–Cu pairs at 3.93 Å and in none at 5.65 Å. The pairs that O bridges at over 140° are Cu–O–Cu at 3.93 Å (165°), all opposed.", "This is the lowest state found from nine collinear starts. The list's distances and energies, per Cu, are from rougher runs with fewer k-points, on the structure relaxed from parallel spins. With the two compared states relaxed and with the full k-points, this state lies 109 meV per Cu below the state without moments. The list leaves out further states, from +0.1 up. In the list, the states at −20, −0.2 and 0 are metals.", "This order's structure is far from that of the state with which it's compared, and no relaxation from it ended with parallel spins, so their difference needn't be a coupling of the spins."]}}